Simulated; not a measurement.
{"formula": "Ni2Pd", "space_group": "Fd-3m", "property": "optical response and colour of a metal", "method": {"name": "r²SCAN", "program": "dft", "known_error": "In our tests on 21 metals, its reflectance near 633 nm missed the measured one by 4 percentage points in the median, but by 19 to 28 in copper, TiN and AuAl₂, and in an earlier test by 38 in VN."}, "notes": ["The spectrum is that of independent particles, without local fields or spin–orbit coupling. The free electrons' damping isn't calculated, but taken as 0.1 eV. The transitions between bands are smeared by 0.1 eV, and their lifetimes, which would smooth peaks and dips, are left out.", "A reflectance is a flat surface's at normal incidence, and the colour is that of its mirror reflection in daylight. They and ε are means over polarisations. The film is free-standing and has that mean ε, and the sunlight is AM1.5G. The sphere is far smaller than the wavelength, and a value for a range is a mean over photon energy. The dip is the lowest clear local minimum from 390 to 750 nm, and its place is only rough.", "These are the figures of the magnetic order that is given, and can change much with that order. The plasma energy and colour can be far off if the moments are false.", "The lowest plasmon is taken as the first energy at which ε₁ rises through zero with an ε₂ under 2, or under 5 if that zero is sharp. The strongest peak of energy loss can lie far higher. Over 8 eV ε₁ often grazes zero, so the plasmon can be many eV wide, and another zero could have counted. Its energy hasn't been tested against measurement.", "The remaining notes are on the crystal's structure and ground state.", "r²SCAN can give a metal moments that are too large, or that the real one lacks, and can choose the wrong order."], "caution": "The crystal's structure or ground state is in some doubt; see the notes after the results.", "structure": {"origin_choice": 2, "cell": {"a": 6.624}, "sites": [["Ni", "16c", 0, 0, 0], ["Pd", "8b", 0.375, 0.375, 0.375]], "relaxed_in": "r²SCAN", "starting_structure": "a calculated one from the Alexandria database"}, "values": {"unscreened_plasma_energy_of_free_electrons_eV": 4.85, "lowest_plasmon_eV": 8.23, "interband_onset_eV": null, "reflectance_percent": {"450 nm": 68, "550 nm": 64, "633 nm": 60, "650 nm": 62}, "permittivity_at_633_nm": {"ε1": -5.4, "ε2": 22}, "dip_in_reflectance": {"wavelength_nm": 620, "reflectance_percent": 60}, "interband_ε2": {"0.5 eV": 119, "0.75 eV": 52, "1 eV": 33, "1.25 eV": 36, "1.5 eV": 27, "2 eV": 23, "3 eV": 11, "5 eV": 4.3}, "plasmonic_quality_−ε1/ε2_at_633_nm": 0.25, "colour_CIELAB": {"L*": 84, "a*": -2, "b*": -2, "C*": 3}, "sunlight_absorbed_by_an_opaque_piece_percent": 31, "daylight_through_a_10_nm_film_percent": 18, "absorption_of_a_small_sphere_in_water_um2_per_um3": {"400 to 700 nm": 14, "700 to 1350 nm": 4.1}, "mean_interband_ε2_from_800_to_2500_nm": 46}, "ground_state": {"method": "r²SCAN", "program": "dft", "energy_above_hull_meV_per_atom": 81, "magnetic_order": "ferromagnetic"}, "notes_on_the_results": {"notes": ["With the transitions between bands, the lowest plasmon lies at 8.23 eV, where the mean ε₁ rises through zero and ε₂, with the free electrons' part, is 1.2.", "The mean ε₂ of the transitions between bands is already over 1 at 0.3 eV, the lowest energy that is looked at, so no onset is given. A clear window, in which it stays under 1 just above the plasmon, is looked for only where the plasmon lies under 5 eV.", "The absorption of a small sphere of it in water has no strong, clear peak between 0.5 and 5 eV, but rises to 123 μm² per μm³ by 5 eV. The sphere's plasmon needs ε₁ near −3.5 and a small ε₂.", "The remaining notes are on the crystal's structure and ground state.", "Another structure of this formula, one from Alexandria in space group I4/mmm, lies 34 meV per atom below the crystal."]}, "run_times": {"this_property": ["r²SCAN single point with independent-particle optics (6 atoms, 12×12×12 k-mesh, 112 bands, k·p interpolation between the k-points, spin-polarised): 95 s on 4 vCPUs (AMD EPYC)."]}}